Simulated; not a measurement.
{"material": "LaPd₅ on InAlAs₂(001)", "family": "metallic compounds on III–V and II–VI semiconductors", "design": {"semiconductor": "InAlAs2", "face": "(001)", "contact": "LaPd5"}, "name": "LaPd₅ on InAlAs₂(001)", "semiconductor": "InAlAs2", "semiconductor_face": "(001)", "contact": "LaPd5", "contact_structure": "relaxed from COD 1522597", "contact_space_group": "P6/mmm", "spin": "none, so any magnetic order is left out", "terminating_element": null, "segregated_element": null, "method": "Periodic cells of alternating semiconductor and contact, each with two interfaces and its own orientation of the contact, which takes the strain. The learned potential PET-MAD chose each cell's endings and arrangement. Our DFT code then relaxed all but the semiconductor's middle in r²SCAN (PAW, 480 eV). A barrier joins r²SCAN's Fermi level to the bulk's HSE06 band edges through the electrostatic potential in that middle, with spin–orbit coupling in the valence edge. It and the interface energy are means of the cell's two interfaces. The interface energy is against the bulk semiconductor and the strained contact, whose strain energy is the learned potential's, at the chemical potentials given, which are in the middle of any range that is left free, and against the pure element for any added atoms. That with no reservoir has each cell at the potentials that favour it least, of those that the two crystals allow with the difference between the two mixed elements held as given. A relaxation has settled once its forces are under 0.12 eV/Å and the next step promises under 0.03 eV, or once they are under 0.35 eV/Å and two steps have gained under 0.03 eV.", "check_against_measurements": {"summary": "This method failed its comparison with measurements on such contacts. Against 47 published barriers of cleanly laid contacts on III–V crystals, nearly all pure metals and two on an antimony-covered face, it was 0.30 eV off (root mean square), and 0.19 eV too low on average. The difference between two contacts on one crystal was 0.22 eV off, which is worse than the 0.17 eV of predicting none, though the difference between two semiconductors under one metal did beat that. These compounds, the ordered alloys and interface energies are unchecked. So these values are this method's, and aren't known to be a real contact's.", "properties": {}}, "notes": ["arsenic's chemical potential is against its layers as r²SCAN relaxed them, which lie much further apart than in grey arsenic", "every interface is clean and at 0 K; the search lets the outer 3 to 4 Å of each crystal mix, which for a reactive metal can take up most or all of the contact, as that may be only 11 Å thick", "the search is short and can miss the lowest arrangement, and the barriers have no image lowering or band bending", "the k-mesh is shifted to leave out the zone's centre, so states at a band's very edge aren't sampled; a negative barrier means that the Fermi level lies in the band, and its size is rough", "VASP supplied the band edges' small steps from the k-mesh to the true extrema, and the spin–orbit shift", "the two mixed elements' chemical potentials differ as the energies of formation of InAs and AlAs do, or as nearly as the contact allows", "InAlAs₂ is an ordered crystal, which stands for the alloy with equal parts"], "caution": "Some of these results are doubtful; see the notes after them.", "electron_barrier_eV": 0.61, "hole_barrier_eV": 0.75, "hse06_band_gap_eV": 1.36, "interface_energy_J_per_m2": -0.1, "interface_energy_with_no_reservoir_J_per_m2": 0.52, "values_are": "means over the cells", "cells_without_a_result": 0, "barrier_standard_error_eV": 0.14, "barrier_standard_error_is": "from the 0.14 eV by which such a contact's cells usually scatter", "chemical_potentials_against_the_elements_eV": {"In": -0.37, "Al": -0.85, "As": -0.37, "La": -1.82, "Pd": -0.36}, "cells": [{"contact_face": "(11-20)", "contact_strains_percent": [3.9, 0.4], "area_angstrom2": 86.3, "formula": "Al20As45In20La14Pd57", "electron_barrier_eV": 0.61, "hole_barrier_eV": 0.75, "interface_energy_J_per_m2": -0.1, "k_mesh": [4, 4, 1], "largest_force_eV_per_angstrom": 0.071, "relaxation_settled": true, "thickest_mixed_layer_angstrom": 4.7, "contact_atoms": 71, "contact_atoms_over_3.6_angstrom_from_the_semiconductors": 29, "structure_from_the_learned_potential": {"lattice_angstrom": [[4.156, 8.311, 0.0], [-8.311, 4.156, 0.0], [-3.68, -2.161, 39.77]], "species": ["La", "Pd", "La", "Pd", "Pd", "Pd", "Pd", "Pd", "As", "Pd", "Pd", "Pd", "Pd", "La", "La", "Pd", "As", "Pd", "Pd", "Pd", "Pd", "As", "As", "As", "In", "In", "In", "Pd", "In", "La", "Pd", "As", "As", "As", "As", "In", "Al", "Al", "Al", "Al", "Al", "As", "As", "As", "As", "As", "As", "In", "In", "In", "In", "In", "As", "As", "As", "As", "As", "Al", "Al", "Al", "Al", "Al", "As", "As", "As", "As", "As", "In", "In", "In", "In", "In", "As", "As", "As", "As", "As", "Al", "Al", "Al", "Al", "Al", "As", "As", "As", "As", "As", "In", "In", "In", "In", "In", "As", "As", "As", "As", "As", "Al", "Pd", "La", "Pd", "Pd", "Pd", "Al", "Al", "Pd", "As", "As", "Al", "La", "Al", "Pd", "Pd", "La", "Pd", "As", "Pd", "Pd", "As", "As", "Pd", "Pd", "Pd", "Pd", "Pd", "La", "Pd", "La", "Pd", "Pd", "Pd", "Pd", "Pd", "Pd", "Pd", "Pd", "La", "La", "Pd", "Pd", "Pd", "Pd", "Pd", "Pd", "Pd", "Pd", "Pd", "Pd", "La", "La", "Pd", "Pd", "Pd", "Pd", "Pd", "Pd"], "cartesian_positions_angstrom": [[0.242, 2.956, -16.033], [-3.184, 10.005, -16.103], [2.426, 7.357, -16.176], [-2.537, 4.523, -16.27], [-4.932, 3.116, -16.248], [-5.269, 5.839, -16.201], [-0.334, 8.764, -15.93], [-2.763, 7.244, -15.94], [-0.599, 6.584, -14.761], [-5.084, 8.26, -14.984], [-6.847, 3.981, -14.532], [-2.976, 2.438, -14.526], [0.926, 4.941, -13.609], [-2.147, 9.283, -13.503], [-3.855, 5.328, -13.744], [0.759, 8.102, -13.171], [-1.01, 3.412, -12.91], [-6.825, 6.318, -12.793], [-0.901, 1.016, -13.739], [3.29, 6.469, -13.522], [-1.31, 6.015, -12.408], [-7.898, 3.872, -12.193], [-3.668, 2.244, -12.182], [-5.223, 8.139, -12.59], [1.297, 6.35, -11.046], [2.375, 9.056, -10.686], [-2.468, 7.451, -10.519], [-1.38, 12.116, -11.824], [-6.128, 5.904, -10.227], [-2.232, 4.102, -10.026], [-4.388, 9.62, -10.894], [-3.927, 2.051, -8.489], [-4.096, 6.261, -8.605], [-0.053, 2.112, -8.804], [-0.195, 6.226, -8.77], [-1.981, 10.361, -9.827], [-4.172, 4.133, -7.148], [-4.148, 8.372, -7.23], [-0.049, 0.08, -7.315], [0.062, 4.201, -7.331], [0.026, 8.232, -7.255], [3.968, 6.286, -8.544], [-6.287, 4.176, -5.915], [-6.236, 8.3, -5.91], [2.084, 8.306, -5.892], [-2.021, 4.16, -5.928], [-2.059, 8.303, -5.908], [-2.078, 10.389, -4.298], [-6.233, 6.233, -4.298], [2.078, 6.233, -4.298], [-2.078, 2.078, -4.298], [-2.078, 6.233, -4.298], [-4.156, 2.078, -2.695], [-4.156, 6.233, -2.695], [-4.156, 10.389, -2.695], [0.0, 2.078, -2.695], [0.0, 6.233, -2.695], [-4.156, 4.156, -1.348], [-4.156, 8.311, -1.348], [0.0, 0.0, -1.348], [0.0, 4.156, -1.348], [0.0, 8.311, -1.348], [-6.233, 4.156, 0.0], [-6.233, 8.311, 0.0], [2.078, 8.311, 0.0], [-2.078, 4.156, 0.0], [-2.078, 8.311, 0.0], [-2.078, 10.389, 1.603], [-6.233, 6.233, 1.603], [2.078, 6.233, 1.603], [-2.078, 2.078, 1.603], [-2.078, 6.233, 1.603], [-4.156, 2.078, 3.206], [-4.156, 6.233, 3.206], [-4.156, 10.389, 3.206], [0.0, 2.078, 3.206], [0.0, 6.233, 3.206], [-4.156, 4.156, 4.554], [-4.156, 8.311, 4.554], [0.0, 0.0, 4.554], [0.0, 4.156, 4.554], [0.0, 8.311, 4.554], [-6.218, 3.999, 5.866], [-6.236, 8.329, 5.884], [2.054, 8.353, 5.93], [-2.091, 4.185, 5.95], [-2.06, 8.353, 5.938], [-6.184, 6.133, 7.29], [1.973, 6.24, 7.496], [-2.281, 2.136, 7.564], [-2.017, 6.288, 7.54], [-2.039, 10.359, 7.687], [0.069, 1.868, 8.916], [-4.221, 6.323, 9.087], [-4.266, 10.238, 9.18], [-0.066, 6.35, 9.334], [-4.173, 2.263, 9.522], [0.714, 4.116, 9.831], [-7.211, 3.926, 10.196], [2.179, 8.405, 10.458], [-5.228, 8.209, 10.559], [-3.202, 4.506, 10.661], [-2.158, 9.395, 10.734], [-5.425, 5.348, 11.187], [-2.933, 7.087, 11.244], [0.586, 2.317, 11.401], [-1.821, 2.85, 12.006], [2.36, 5.853, 12.144], [-3.539, 10.982, 12.217], [-0.318, 10.245, 12.87], [-6.094, 7.486, 13.02], [-3.769, 8.694, 13.098], [-4.033, 5.859, 13.17], [-0.768, 5.348, 13.212], [-6.544, 4.561, 13.386], [3.323, 8.692, 13.482], [0.09, 2.541, 14.185], [2.098, 5.521, 14.555], [-2.195, 8.114, 14.827], [-4.534, 4.109, 14.937], [-0.087, 7.15, 15.555], [-2.315, 2.986, 15.52], [2.238, 8.468, 15.61], [-2.616, 5.765, 15.677], [-0.566, 9.914, 15.825], [-3.486, 11.084, 15.938], [0.013, 4.475, 16.031], [-5.431, 7.075, 16.131], [-0.177, 1.899, 16.874], [1.826, 6.158, 17.15], [-4.293, 4.013, 17.312], [-2.24, 8.126, 17.245], [-1.937, 10.603, 18.469], [-4.021, 6.449, 18.592], [3.528, 7.882, 18.365], [1.427, 3.725, 18.482], [0.877, 9.37, 18.472], [-1.392, 4.99, 18.515], [-6.498, 5.083, 18.467], [-4.399, 9.227, 18.414], [-4.494, 4.063, 19.952], [-2.414, 8.284, 19.904], [-0.395, 2.01, 19.554], [1.919, 6.109, 19.837], [2.136, 8.564, 21.068], [0.109, 4.379, 21.034], [-0.545, 9.922, 21.138], [-2.717, 5.812, 21.144], [-3.425, 11.286, 20.976], [-5.431, 7.258, 21.1], [-2.295, 3.012, 21.11], [-0.267, 7.156, 20.942], [-0.07, 1.872, 22.181], [1.625, 6.191, 22.519], [-4.223, 3.984, 22.632], [-2.149, 8.135, 22.577]]}, "structure_relaxed_in_r2scan": {"lattice_angstrom": [[4.156, 8.311, 0.0], [-8.311, 4.156, 0.0], [-3.737, -2.178, 39.807]], "species": ["La", "Pd", "La", "Pd", "Pd", "Pd", "Pd", "Pd", "As", "Pd", "Pd", "Pd", "Pd", "La", "La", "Pd", "As", "Pd", "Pd", "Pd", "Pd", "As", "As", "As", "In", "In", "In", "Pd", "In", "La", "Pd", "As", "As", "As", "As", "In", "Al", "Al", "Al", "Al", "Al", "As", "As", "As", "As", "As", "As", "In", "In", "In", "In", "In", "As", "As", "As", "As", "As", "Al", "Al", "Al", "Al", "Al", "As", "As", "As", "As", "As", "In", "In", "In", "In", "In", "As", "As", "As", "As", "As", "Al", "Al", "Al", "Al", "Al", "As", "As", "As", "As", "As", "In", "In", "In", "In", "In", "As", "As", "As", "As", "As", "Al", "Pd", "La", "Pd", "Pd", "Pd", "Al", "Al", "Pd", "As", "As", "Al", "La", "Al", "Pd", "Pd", "La", "Pd", "As", "Pd", "Pd", "As", "As", "Pd", "Pd", "Pd", "Pd", "Pd", "La", "Pd", "La", "Pd", "Pd", "Pd", "Pd", "Pd", "Pd", "Pd", "Pd", "La", "La", "Pd", "Pd", "Pd", "Pd", "Pd", "Pd", "Pd", "Pd", "Pd", "Pd", "La", "La", "Pd", "Pd", "Pd", "Pd", "Pd", "Pd"], "cartesian_positions_angstrom": [[0.303, 2.988, -16.044], [-3.095, 10.03, -16.181], [2.498, 7.331, -16.144], [-2.49, 4.525, -16.286], [-4.886, 3.149, -16.28], [-5.225, 5.886, -16.25], [-0.268, 8.802, -15.916], [-2.732, 7.258, -15.923], [-0.574, 6.628, -14.783], [-5.028, 8.367, -15.053], [-6.83, 4.007, -14.55], [-2.971, 2.437, -14.531], [0.928, 4.915, -13.672], [-2.196, 9.346, -13.512], [-3.896, 5.315, -13.798], [0.728, 8.112, -13.108], [-1.02, 3.396, -12.93], [-6.909, 6.326, -12.698], [-0.9, 1.009, -13.74], [3.215, 6.494, -13.373], [-1.263, 6.007, -12.456], [-7.886, 3.944, -12.132], [-3.651, 2.268, -12.186], [-5.235, 8.103, -12.675], [1.291, 6.231, -11.029], [2.228, 8.968, -10.624], [-2.428, 7.417, -10.574], [-1.363, 12.127, -11.78], [-6.161, 5.941, -10.169], [-2.157, 4.085, -10.054], [-4.46, 9.414, -10.819], [-3.938, 2.054, -8.511], [-4.067, 6.233, -8.606], [-0.095, 2.109, -8.752], [-0.224, 6.215, -8.732], [-2.014, 10.307, -9.862], [-4.171, 4.126, -7.148], [-4.154, 8.351, -7.246], [-0.056, 0.062, -7.305], [0.044, 4.194, -7.283], [0.015, 8.244, -7.265], [3.947, 6.274, -8.549], [-6.292, 4.172, -5.909], [-6.23, 8.302, -5.9], [2.073, 8.306, -5.891], [-2.04, 4.16, -5.895], [-2.066, 8.304, -5.906], [-2.078, 10.389, -4.298], [-6.233, 6.233, -4.298], [2.078, 6.233, -4.298], [-2.078, 2.078, -4.298], [-2.078, 6.233, -4.298], [-4.156, 2.078, -2.695], [-4.156, 6.233, -2.695], [-4.156, 10.389, -2.695], [0.0, 2.078, -2.695], [0.0, 6.233, -2.695], [-4.156, 4.156, -1.348], [-4.156, 8.311, -1.348], [0.0, 0.0, -1.348], [0.0, 4.156, -1.348], [0.0, 8.311, -1.348], [-6.233, 4.156, 0.0], [-6.233, 8.311, 0.0], [2.078, 8.311, 0.0], [-2.078, 4.156, 0.0], [-2.078, 8.311, 0.0], [-2.078, 10.389, 1.603], [-6.233, 6.233, 1.603], [2.078, 6.233, 1.603], [-2.078, 2.078, 1.603], [-2.078, 6.233, 1.603], [-4.156, 2.078, 3.206], [-4.156, 6.233, 3.206], [-4.156, 10.389, 3.206], [0.0, 2.078, 3.206], [0.0, 6.233, 3.206], [-4.156, 4.156, 4.554], [-4.156, 8.311, 4.554], [0.0, 0.0, 4.554], [0.0, 4.156, 4.554], [0.0, 8.311, 4.554], [-6.221, 4.007, 5.852], [-6.232, 8.331, 5.881], [2.056, 8.373, 5.902], [-2.09, 4.193, 5.95], [-2.06, 8.344, 5.918], [-6.166, 6.13, 7.294], [2.037, 6.27, 7.471], [-2.277, 2.14, 7.566], [-1.981, 6.295, 7.549], [-2.022, 10.354, 7.663], [0.099, 1.874, 8.915], [-4.208, 6.388, 9.052], [-4.219, 10.272, 9.167], [-0.007, 6.35, 9.29], [-4.2, 2.261, 9.486], [0.751, 4.119, 9.836], [-7.209, 3.947, 10.228], [2.168, 8.397, 10.434], [-5.179, 8.263, 10.552], [-3.289, 4.536, 10.557], [-1.976, 9.359, 10.871], [-5.459, 5.508, 11.172], [-2.921, 7.068, 11.301], [0.513, 2.34, 11.452], [-1.971, 2.864, 11.87], [2.342, 5.889, 12.167], [-3.479, 10.902, 12.19], [-0.173, 9.915, 13.146], [-6.103, 7.523, 13.013], [-3.804, 8.681, 13.109], [-4.083, 5.878, 13.208], [-0.809, 5.21, 13.233], [-6.526, 4.5, 13.274], [3.364, 8.673, 13.433], [0.159, 2.474, 14.242], [2.08, 5.634, 14.562], [-2.288, 8.069, 14.898], [-4.558, 4.061, 14.877], [-0.121, 7.174, 15.53], [-2.325, 2.983, 15.519], [2.248, 8.465, 15.559], [-2.618, 5.735, 15.674], [-0.557, 9.894, 15.995], [-3.457, 11.148, 15.992], [0.026, 4.476, 16.018], [-5.463, 7.066, 16.162], [-0.199, 1.901, 16.903], [1.78, 6.195, 17.178], [-4.361, 4.071, 17.264], [-2.248, 8.106, 17.3], [-1.95, 10.617, 18.537], [-4.03, 6.458, 18.639], [3.542, 7.887, 18.393], [1.404, 3.75, 18.499], [0.866, 9.295, 18.534], [-1.38, 5.016, 18.532], [-6.509, 5.107, 18.502], [-4.413, 9.236, 18.386], [-4.442, 4.044, 19.935], [-2.464, 8.314, 19.968], [-0.446, 2.042, 19.562], [1.943, 6.112, 19.871], [2.12, 8.579, 21.089], [0.099, 4.392, 21.048], [-0.526, 9.925, 21.177], [-2.684, 5.796, 21.182], [-3.396, 11.325, 21.013], [-5.442, 7.166, 21.118], [-2.284, 3.018, 21.217], [-0.281, 7.158, 20.904], [-0.02, 1.866, 22.163], [1.588, 6.221, 22.548], [-4.27, 4.018, 22.634], [-2.127, 8.112, 22.62]]}}], "notes_on_the_results": {"notes": ["in cell 1 the two interfaces together are rich in the semiconductor's anions, as the search could choose among a face's endings and add atoms; a real contact with fewer to draw on could have another barrier", "in its cell the two crystals have mixed, so the interface isn't abrupt: the barrier there is that of the mixed layer found, and not of the contact's own crystal and face, and the interface energy includes the heat of that reaction, as far as this thin cell and short search let it go", "the search could add or remove atoms at the chemical potentials given, as if from a reservoir, and the interface energy includes what that gained; had the two crystals been their only source, with pure elements left over or the alloy's proportions shifted, the same cells would give 0.52 J/m², or less if those elements reacted in turn", "along (001) this ordered alloy is a stack of pure planes, and the search tried only three of each face's four endings, so which parent compound's layer meets the contact, and a surplus of up to a plane, may come from that limit or from only a slight preference"]}, "run_times": ["structure search with the learned potential PET-MAD (156 atoms): 619 s on 16 vCPUs (AMD EPYC).", "r²SCAN relaxation in our DFT code (156 atoms): 389 s on 16 vCPUs (AMD EPYC).", "r²SCAN single point in our DFT code (156 atoms): 620 s on 60 vCPUs (AMD EPYC)."]}